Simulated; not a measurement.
{"material": "Hf₅Si₃ on GaN(000-1)", "family": "contacts to nitride semiconductors", "design": {"semiconductor": "GaN", "face": "(000-1)", "contact": "Hf5Si3"}, "name": "Hf₅Si₃ on GaN(000-1)", "semiconductor": "GaN", "semiconductor_face": "(000-1)", "contact": "Hf5Si3", "contact_structure": "Mn₅Si₃ type", "contact_space_group": "P6_3/mcm", "spin": "none, so any magnetic order is left out", "terminating_element": null, "segregated_element": null, "method": "Periodic cells of alternating semiconductor and contact, each with two interfaces and its own orientation of the contact, which takes the strain. The learned potential PET-MAD chose each cell's endings and arrangement. Our DFT code then relaxed all but the semiconductor's middle in r²SCAN (PAW, 480 eV). A barrier joins r²SCAN's Fermi level to the bulk's HSE06 band edges through the electrostatic potential in that middle, with spin–orbit coupling in the valence edge. It is the named face's, and the interface energy is the mean of that face's and the opposite one's. The interface energy is against the bulk semiconductor and the strained contact, whose strain energy is the learned potential's, at the chemical potentials given, which are in the middle of any range that is left free, and against the pure element for any added atoms. That with no reservoir has each cell at the potentials that favour it least, of those that the two crystals allow. A relaxation has settled once its forces are under 0.12 eV/Å and the next step promises under 0.03 eV, or once they are under 0.35 eV/Å and two steps have gained under 0.03 eV.", "check_against_measurements": {"summary": "This method failed its comparison with measurements on such contacts. Against published electron barriers of 13 contacts on GaN and AlN, it was 1.16 eV off (root mean square), though studies of n-type and p-type layers differ by more than that among themselves. Within one study, the difference between two contacts was 1.00 eV off, which is worse than the 0.42 eV of predicting none. AlGaN₂, BN, most compounds and interface energies are unchecked. That comparison came before the search was made to favour stoichiometric faces, and a rerun of most of its cases was still worse than predicting none. The calculated gaps of GaN and AlN are 3.15 and 5.61 eV, against a measured 3.43 (Liu et al., MRS Proceedings) and 6.02 (Physical Review B 82, 075208, 2010). So these values are this method's, and aren't known to be a real contact's.", "properties": {}}, "notes": ["with one cell, the barrier is that of the arrangement found, and another search could give a different one", "on this polar face the barrier is rough, as the potential's slope in the semiconductor's middle is followed in a straight line to the face", "every interface is clean and at 0 K; the search lets the outer 3 to 4 Å of each crystal mix, which for a reactive metal can take up most or all of the contact, as that may be only 11 Å thick", "the search is short and can miss the lowest arrangement, and the barriers have no image lowering or band bending", "the k-mesh is shifted to leave out the zone's centre, so states at a band's very edge aren't sampled; a negative barrier means that the Fermi level lies in the band, and its size is rough", "VASP supplied the band edges' small steps from the k-mesh to the true extrema, and the spin–orbit shift", "in choosing the cells, any more or less N than a stoichiometric face has was priced at whichever end of the semiconductor's range of chemical potentials favours it least", "the search could add or remove outer atoms, so the element that meets the contact needn't be the one that usually ends this face"], "caution": "Some of these results are doubtful; see the notes after them.", "electron_barrier_eV": -0.03, "hole_barrier_eV": 3.18, "hse06_band_gap_eV": 3.15, "interface_energy_J_per_m2": 0.58, "interface_energy_with_no_reservoir_J_per_m2": 1.77, "values_are": "means over the cells", "cells_without_a_result": 0, "barrier_standard_error_eV": 0.27, "barrier_standard_error_is": "from the 0.27 eV by which such a contact's cells usually scatter", "chemical_potentials_against_the_elements_eV": {"Ga": -0.65, "N": -0.65, "Hf": -0.63, "Si": -1.05}, "cells": [{"contact_face": "(11-20)", "contact_strains_percent": [0.7, -6.3], "area_angstrom2": 70.4, "formula": "Ga63Hf39N72Si19", "electron_barrier_eV": -0.03, "hole_barrier_eV": 3.18, "interface_energy_J_per_m2": 0.58, "rough_electron_barrier_at_the_opposite_face_eV": 0.8, "depth_of_the_deepest_atom_whose_bonding_differs_from_the_bulks_angstrom": 5.2, "k_mesh": [6, 2, 1], "largest_force_eV_per_angstrom": 0.042, "relaxation_settled": true, "thickest_mixed_layer_angstrom": 1.3, "contact_atoms": 58, "contact_atoms_over_3.6_angstrom_from_the_semiconductors": 36, "structure_from_the_learned_potential": {"lattice_angstrom": [[4.783, 2.761, 0.0], [-6.377, 11.045, 0.0], [-4.869, 3.21, 37.509]], "species": ["Hf", "Hf", "Si", "Si", "Hf", "Hf", "Si", "Hf", "Hf", "Hf", "Hf", "Si", "N", "N", "N", "N", "N", "Hf", "N", "N", "Hf", "N", "Hf", "Ga", "N", "Ga", "N", "Ga", "N", "N", "N", "N", "N", "Ga", "N", "Ga", "Ga", "Ga", "Ga", "Ga", "Ga", "Ga", "Ga", "Ga", "Ga", "Ga", "Ga", "N", "N", "N", "N", "N", "N", "N", "N", "Ga", "Ga", "Ga", "Ga", "Ga", "Ga", "Ga", "Ga", "N", "N", "N", "N", "N", "N", "N", "N", "Ga", "Ga", "Ga", "Ga", "Ga", "Ga", "Ga", "Ga", "N", "N", "N", "N", "N", "N", "N", "N", "Ga", "Ga", "Ga", "Ga", "Ga", "Ga", "Ga", "Ga", "N", "N", "N", "N", "N", "N", "N", "N", "Ga", "Ga", "Ga", "Ga", "Ga", "Ga", "Ga", "Ga", "N", "N", "N", "N", "N", "N", "N", "N", "Ga", "Ga", "Ga", "Ga", "Ga", "Ga", "Ga", "Ga", "N", "N", "N", "N", "N", "N", "N", "N", "Ga", "Ga", "Ga", "Ga", "Ga", "Ga", "Ga", "Hf", "N", "N", "N", "N", "N", "N", "N", "N", "Hf", "Hf", "Hf", "Hf", "Hf", "Hf", "Si", "Hf", "Si", "Si", "Hf", "Hf", "Si", "Si", "Hf", "Hf", "Si", "Hf", "Hf", "Hf", "Hf", "Si", "Hf", "Hf", "Si", "Si", "Hf", "Hf", "Si", "Si", "Hf", "Hf", "Si", "Hf", "Hf", "Hf", "Hf", "Si", "Hf", "Hf", "Si", "Si"], "cartesian_positions_angstrom": [[4.017, 4.527, -14.687], [-1.346, 8.849, -14.296], [-5.721, 10.654, -14.319], [2.684, 6.687, -14.094], [2.388, 1.815, -13.847], [0.743, 4.41, -13.645], [-3.721, 7.498, -13.46], [-3.466, 10.257, -12.276], [1.058, 7.821, -12.262], [4.542, 2.509, -11.813], [2.952, 5.319, -11.682], [-1.802, 8.1, -11.616], [-3.492, 12.323, -11.785], [-3.203, 7.013, -11.644], [1.086, 4.374, -11.498], [-5.101, 9.67, -11.188], [-0.443, 7.34, -10.906], [1.36, 2.4, -10.88], [-2.175, 9.512, -10.574], [2.566, 6.981, -10.508], [-0.267, 10.488, -10.832], [-0.466, 1.404, -10.5], [-0.452, 5.353, -10.52], [-2.723, 9.131, -8.644], [2.098, 2.543, -8.962], [2.064, 6.484, -8.562], [0.406, 10.796, -8.924], [3.701, 3.688, -8.576], [0.424, 5.348, -8.708], [-2.859, 10.89, -7.638], [-1.294, 2.688, -7.689], [0.333, -0.072, -7.65], [-2.889, 5.41, -7.531], [-4.39, 11.878, -8.093], [-1.33, 8.209, -7.58], [-0.997, 11.712, -7.682], [0.623, 3.553, -7.751], [0.325, 9.17, -7.899], [-1.013, 6.218, -7.544], [-4.785, 8.281, -5.555], [-3.144, 11.017, -5.529], [-3.151, 5.449, -5.482], [-1.594, 8.304, -5.525], [-1.564, 2.731, -5.62], [-0.041, 5.53, -5.463], [0.038, 0.017, -5.549], [1.557, 2.849, -5.564], [-1.61, 11.994, -4.862], [-4.745, 11.988, -4.954], [0.026, 9.17, -4.901], [-3.18, 9.205, -4.896], [1.626, 6.385, -4.901], [-1.66, 6.491, -4.824], [3.216, 3.674, -4.935], [-0.057, 3.688, -4.819], [-1.594, 11.965, -2.917], [-4.783, 11.965, -2.917], [0.0, 9.204, -2.917], [-3.188, 9.204, -2.917], [1.594, 6.443, -2.917], [-1.594, 6.443, -2.917], [3.188, 3.682, -2.917], [0.0, 3.682, -2.917], [-4.783, 8.284, -2.277], [-3.188, 11.045, -2.277], [-3.188, 5.522, -2.277], [-1.594, 8.284, -2.277], [-1.594, 2.761, -2.277], [0.0, 5.522, -2.277], [0.0, 0.0, -2.277], [1.594, 2.761, -2.277], [-4.783, 8.284, -0.32], [-3.188, 11.045, -0.32], [-3.188, 5.522, -0.32], [-1.594, 8.284, -0.32], [-1.594, 2.761, -0.32], [0.0, 5.522, -0.32], [0.0, 0.0, -0.32], [1.594, 2.761, -0.32], [-1.594, 11.965, 0.32], [-4.783, 11.965, 0.32], [0.0, 9.204, 0.32], [-3.188, 9.204, 0.32], [1.594, 6.443, 0.32], [-1.594, 6.443, 0.32], [3.188, 3.682, 0.32], [0.0, 3.682, 0.32], [-1.594, 11.965, 2.277], [-4.783, 11.965, 2.277], [0.0, 9.204, 2.277], [-3.188, 9.204, 2.277], [1.594, 6.443, 2.277], [-1.594, 6.443, 2.277], [3.188, 3.682, 2.277], [0.0, 3.682, 2.277], [-4.783, 8.284, 2.917], [-3.188, 11.045, 2.917], [-3.188, 5.522, 2.917], [-1.594, 8.284, 2.917], [-1.594, 2.761, 2.917], [0.0, 5.522, 2.917], [0.0, 0.0, 2.917], [1.594, 2.761, 2.917], [-4.78, 8.284, 4.862], [-3.189, 11.048, 4.86], [-3.189, 5.53, 4.852], [-1.592, 8.282, 4.855], [-1.596, 2.766, 4.855], [-0.002, 5.528, 4.855], [0.002, 0.006, 4.857], [1.599, 2.763, 4.852], [-1.597, 11.971, 5.514], [-4.783, 11.972, 5.531], [-0.003, 9.202, 5.516], [-3.182, 9.208, 5.518], [1.592, 6.451, 5.505], [-1.597, 6.443, 5.52], [3.189, 3.684, 5.52], [0.006, 3.68, 5.504], [0.013, 3.682, 7.425], [1.583, 6.476, 7.429], [3.189, 3.692, 7.448], [-1.598, 11.972, 7.44], [1.588, 0.937, 7.461], [-1.611, 6.438, 7.455], [-3.165, 9.193, 7.448], [-0.008, 9.184, 7.448], [0.009, 5.51, 8.076], [-4.781, 8.288, 8.058], [-1.6, 2.784, 8.07], [0.0, 0.003, 8.126], [1.601, 2.78, 8.151], [-1.592, 8.264, 8.149], [1.582, 8.295, 8.144], [-3.198, 11.049, 8.149], [0.023, 5.507, 9.979], [3.109, 5.621, 9.96], [0.009, 11.017, 9.954], [-1.607, 13.749, 10.052], [1.646, 2.879, 10.087], [-1.529, 8.172, 10.105], [-3.222, 5.586, 10.105], [-3.248, 11.044, 10.252], [-1.522, 11.941, 10.742], [1.547, 6.474, 10.708], [3.239, 3.771, 10.749], [-0.054, 9.253, 10.74], [-1.54, 6.337, 10.748], [-3.166, 9.047, 10.767], [-0.036, 3.677, 10.823], [1.433, 1.061, 10.898], [-0.178, 1.91, 12.113], [-1.027, 5.451, 12.707], [-0.654, 10.14, 12.672], [1.462, 6.663, 12.847], [-3.096, 8.899, 12.898], [-3.3, 11.996, 13.78], [-3.244, 6.403, 13.861], [1.726, 3.74, 13.939], [-5.202, 9.703, 14.366], [-1.182, 3.154, 14.363], [-0.839, 7.811, 14.791], [0.011, 0.913, 15.035], [0.403, 5.626, 15.251], [-2.044, 10.042, 15.221], [-4.003, 7.757, 16.0], [-2.405, 5.06, 15.95], [2.398, 2.271, 15.964], [-1.731, 12.16, 16.88], [0.13, 3.463, 16.876], [-4.118, 10.772, 16.85], [2.515, 4.847, 16.842], [0.002, 0.902, 17.805], [-0.036, 6.482, 17.819], [-1.604, 9.172, 17.827], [-4.487, 8.64, 18.514], [-1.923, 4.247, 18.465], [2.39, 2.289, 18.754], [-3.213, 6.44, 18.963], [-2.742, 11.164, 19.317], [1.136, 4.466, 19.267], [-0.769, 2.242, 19.933], [-5.617, 10.647, 20.008], [-0.816, 7.83, 19.998], [1.471, 6.629, 20.82], [-3.099, 9.002, 20.892], [-0.922, 5.24, 20.849], [-0.722, 10.401, 20.944], [-3.216, 6.45, 21.677], [-3.168, 12.012, 21.917], [1.694, 3.597, 21.783], [-1.233, 3.045, 22.459], [-5.058, 9.837, 22.598]]}, "structure_relaxed_in_r2scan": {"lattice_angstrom": [[4.783, 2.761, 0.0], [-6.377, 11.045, 0.0], [-4.849, 3.156, 37.496]], "species": ["Hf", "Hf", "Si", "Si", "Hf", "Hf", "Si", "Hf", "Hf", "Hf", "Hf", "Si", "N", "N", "N", "N", "N", "Hf", "N", "N", "Hf", "N", "Hf", "Ga", "N", "Ga", "N", "Ga", "N", "N", "N", "N", "N", "Ga", "N", "Ga", "Ga", "Ga", "Ga", "Ga", "Ga", "Ga", "Ga", "Ga", "Ga", "Ga", "Ga", "N", "N", "N", "N", "N", "N", "N", "N", "Ga", "Ga", "Ga", "Ga", "Ga", "Ga", "Ga", "Ga", "N", "N", "N", "N", "N", "N", "N", "N", "Ga", "Ga", "Ga", "Ga", "Ga", "Ga", "Ga", "Ga", "N", "N", "N", "N", "N", "N", "N", "N", "Ga", "Ga", "Ga", "Ga", "Ga", "Ga", "Ga", "Ga", "N", "N", "N", "N", "N", "N", "N", "N", "Ga", "Ga", "Ga", "Ga", "Ga", "Ga", "Ga", "Ga", "N", "N", "N", "N", "N", "N", "N", "N", "Ga", "Ga", "Ga", "Ga", "Ga", "Ga", "Ga", "Ga", "N", "N", "N", "N", "N", "N", "N", "N", "Ga", "Ga", "Ga", "Ga", "Ga", "Ga", "Ga", "Hf", "N", "N", "N", "N", "N", "N", "N", "N", "Hf", "Hf", "Hf", "Hf", "Hf", "Hf", "Si", "Hf", "Si", "Si", "Hf", "Hf", "Si", "Si", "Hf", "Hf", "Si", "Hf", "Hf", "Hf", "Hf", "Si", "Hf", "Hf", "Si", "Si", "Hf", "Hf", "Si", "Si", "Hf", "Hf", "Si", "Hf", "Hf", "Hf", "Hf", "Si", "Hf", "Hf", "Si", "Si"], "cartesian_positions_angstrom": [[4.014, 4.549, -14.61], [-1.239, 8.981, -14.154], [-5.734, 10.647, -14.254], [2.651, 6.715, -14.038], [2.326, 1.838, -13.792], [0.727, 4.427, -13.586], [-3.669, 7.584, -13.394], [-3.566, 10.238, -12.233], [1.011, 7.873, -12.193], [4.5, 2.52, -11.766], [2.935, 5.353, -11.685], [-1.747, 8.14, -11.572], [-3.567, 12.343, -11.794], [-3.129, 7.035, -11.598], [1.075, 4.294, -11.45], [-5.178, 9.702, -11.056], [-0.421, 7.389, -10.747], [1.317, 2.376, -10.798], [-2.212, 9.542, -10.535], [2.591, 6.963, -10.428], [-0.287, 10.495, -10.876], [-0.521, 1.387, -10.427], [-0.458, 5.37, -10.528], [-2.732, 9.079, -8.669], [2.077, 2.494, -8.884], [2.082, 6.423, -8.572], [0.379, 10.726, -8.904], [3.698, 3.652, -8.553], [0.429, 5.274, -8.713], [-2.85, 10.846, -7.616], [-1.277, 2.648, -7.646], [0.327, -0.117, -7.616], [-2.874, 5.362, -7.537], [-4.394, 11.812, -8.066], [-1.328, 8.165, -7.585], [-0.99, 11.657, -7.691], [0.609, 3.517, -7.745], [0.335, 9.018, -8.055], [-1.003, 6.167, -7.564], [-4.79, 8.294, -5.552], [-3.131, 11.003, -5.534], [-3.144, 5.452, -5.499], [-1.579, 8.285, -5.546], [-1.561, 2.728, -5.612], [-0.041, 5.534, -5.484], [0.04, 0.0, -5.555], [1.552, 2.854, -5.556], [-1.616, 11.993, -4.834], [-4.743, 11.981, -4.946], [0.026, 9.178, -4.904], [-3.169, 9.194, -4.886], [1.626, 6.39, -4.884], [-1.661, 6.489, -4.803], [3.222, 3.67, -4.917], [-0.057, 3.692, -4.803], [-1.594, 11.965, -2.917], [-4.783, 11.965, -2.917], [0.0, 9.204, -2.917], [-3.188, 9.204, -2.917], [1.594, 6.443, -2.917], [-1.594, 6.443, -2.917], [3.188, 3.682, -2.917], [0.0, 3.682, -2.917], [-4.783, 8.284, -2.277], [-3.188, 11.045, -2.277], [-3.188, 5.522, -2.277], [-1.594, 8.284, -2.277], [-1.594, 2.761, -2.277], [0.0, 5.522, -2.277], [0.0, 0.0, -2.277], [1.594, 2.761, -2.277], [-4.783, 8.284, -0.32], [-3.188, 11.045, -0.32], [-3.188, 5.522, -0.32], [-1.594, 8.284, -0.32], [-1.594, 2.761, -0.32], [0.0, 5.522, -0.32], [0.0, 0.0, -0.32], [1.594, 2.761, -0.32], [-1.594, 11.965, 0.32], [-4.783, 11.965, 0.32], [0.0, 9.204, 0.32], [-3.188, 9.204, 0.32], [1.594, 6.443, 0.32], [-1.594, 6.443, 0.32], [3.188, 3.682, 0.32], [0.0, 3.682, 0.32], [-1.594, 11.965, 2.277], [-4.783, 11.965, 2.277], [0.0, 9.204, 2.277], [-3.188, 9.204, 2.277], [1.594, 6.443, 2.277], [-1.594, 6.443, 2.277], [3.188, 3.682, 2.277], [0.0, 3.682, 2.277], [-4.783, 8.284, 2.917], [-3.188, 11.045, 2.917], [-3.188, 5.522, 2.917], [-1.594, 8.284, 2.917], [-1.594, 2.761, 2.917], [0.0, 5.522, 2.917], [0.0, 0.0, 2.917], [1.594, 2.761, 2.917], [-4.783, 8.285, 4.876], [-3.189, 11.045, 4.869], [-3.19, 5.527, 4.86], [-1.594, 8.282, 4.865], [-1.595, 2.761, 4.864], [-0.002, 5.524, 4.863], [0.002, 0.001, 4.872], [1.6, 2.758, 4.863], [-1.601, 11.967, 5.516], [-4.78, 11.968, 5.529], [-0.002, 9.202, 5.503], [-3.182, 9.21, 5.516], [1.594, 6.448, 5.493], [-1.596, 6.441, 5.507], [3.189, 3.681, 5.512], [0.007, 3.677, 5.493], [0.016, 3.679, 7.432], [1.586, 6.47, 7.435], [3.189, 3.688, 7.46], [-1.607, 11.962, 7.468], [1.595, 0.929, 7.484], [-1.604, 6.436, 7.461], [-3.167, 9.199, 7.471], [-0.005, 9.186, 7.454], [0.013, 5.508, 8.056], [-4.78, 8.282, 8.041], [-1.596, 2.782, 8.049], [-0.002, 0.001, 8.105], [1.599, 2.778, 8.137], [-1.587, 8.263, 8.123], [1.585, 8.292, 8.111], [-3.203, 11.042, 8.174], [0.024, 5.501, 9.987], [3.123, 5.609, 9.966], [0.016, 11.008, 9.962], [-1.61, 13.772, 10.058], [1.626, 2.88, 10.106], [-1.516, 8.167, 10.112], [-3.21, 5.579, 10.099], [-3.243, 11.049, 10.33], [-1.502, 11.955, 10.684], [1.556, 6.47, 10.663], [3.23, 3.777, 10.704], [-0.04, 9.246, 10.717], [-1.54, 6.329, 10.707], [-3.158, 9.039, 10.715], [-0.055, 3.681, 10.797], [1.426, 1.073, 10.865], [-0.197, 1.908, 12.186], [-1.029, 5.369, 12.696], [-0.649, 10.116, 12.7], [1.392, 6.696, 12.809], [-3.079, 8.823, 12.848], [-3.353, 11.955, 13.867], [-3.234, 6.378, 13.899], [1.751, 3.699, 13.945], [-5.205, 9.678, 14.352], [-1.197, 3.151, 14.368], [-0.85, 7.779, 14.778], [-0.033, 0.87, 15.031], [0.388, 5.584, 15.242], [-2.058, 9.994, 15.229], [-4.014, 7.771, 16.006], [-2.408, 5.019, 15.978], [2.364, 2.258, 16.029], [-1.758, 12.134, 16.903], [0.116, 3.432, 16.902], [-4.13, 10.748, 16.858], [2.496, 4.814, 16.869], [-0.013, 0.871, 17.824], [-0.051, 6.451, 17.84], [-1.626, 9.139, 17.85], [-4.501, 8.632, 18.544], [-1.928, 4.22, 18.501], [2.373, 2.271, 18.823], [-3.237, 6.413, 18.941], [-2.768, 11.121, 19.34], [1.081, 4.441, 19.29], [-0.79, 2.214, 19.967], [-5.638, 10.615, 20.065], [-0.83, 7.814, 20.046], [1.458, 6.588, 20.884], [-3.124, 8.99, 20.945], [-0.944, 5.213, 20.91], [-0.746, 10.403, 21.014], [-3.236, 6.424, 21.676], [-3.183, 11.978, 21.954], [1.699, 3.563, 21.785], [-1.276, 2.995, 22.509], [-5.063, 9.811, 22.714]]}}], "notes_on_the_results": {"notes": ["in cell 1 one or more of the contact's atoms have at least four N neighbours, as in their nitride, which the mixed layer's thickness can miss; the barrier is that of this reacted interface", "in cell 1 the two interfaces together hold much more N than the semiconductor's formula gives, as the search could add and remove atoms; a real contact with less N to draw on could have another barrier", "at electron barriers under 0.29 eV the Fermi level is inside r²SCAN's own conduction band, whose electrons may hold the barrier up", "the search could add or remove atoms at the chemical potentials given, as if from a reservoir, and the interface energy includes what that gained; had the two crystals been their only source, with pure elements left over, the same cells would give 1.77 J/m², or less if those elements reacted in turn"]}, "run_times": ["structure search with the learned potential PET-MAD (193 atoms): 1,020 s on 16 vCPUs (AMD EPYC).", "r²SCAN relaxation in our DFT code (193 atoms): 580 s on 16 vCPUs (AMD EPYC).", "r²SCAN single point in our DFT code (193 atoms): 1,732 s on 16 vCPUs (Intel Xeon)."]}